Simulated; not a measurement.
{"reaction": "[SiO(OH)₃]⁻ + C₆H₆O₃ ⇌ [Si(C₆H₅O₃)(OH)₄]⁻", "what": "Exchange of hydroxide, oxide or water for C₆H₆O₃, to give Si(IV) with 1 × maltolate, at a net charge of −1", "ligand": {"name": "maltolate", "as_a_neutral_molecule": "C₆H₆O₃", "SMILES_without_its_movable_protons,_and_with_its_donors_numbered": "Cc1occc(=[O:1])c1[O-:2]"}, "about": "An equilibrium in water at 25 °C and infinite dilution, of the sort that decides what wet etches, cleans and polishes dissolve and keep in solution. A complex here has one central atom, and is given in its lowest form found, with whatever number of bound waters that has. Ions and ligands are crossed to fill series, so many of these species would really precipitate, polymerise or react further, or form too slowly to be seen, and none of that is considered.", "series": ["Exchange of hydroxide, oxide or water for C₆H₆O₃, to give M(IV) with 1 × maltolate, at a net charge of −1", "Exchange of hydroxide, oxide or water for L, with a charge of 0, to give Si(IV) with 1 × L, at a net charge of −1", "Exchange of hydroxide, oxide or water for C₆H₆O₃, to give Si(IV) with n × maltolate, at a net charge of −1", "Exchange of hydroxide, oxide or water for C₆H₆O₃, to give Si(IV) with 1 × maltolate, at a net charge of q"], "method": {"solvent": "There are two models of the water, both inside a continuum. The fuller one gives each solute 12 explicit outer waters, beyond any that are bound to its centre. The other has no outer waters. The continuum has no hydrogen bonds, and hydrates small or highly charged ions too weakly, so without outer waters a reaction that neutralises charge is often too favourable by many powers of ten.", "structures": "The learned potential OrbMol-v2, with a cheap continuum and corrections from DFT, searched the number of bound waters, the donors, the protons' places, the shape and the conformation. The lowest forms were then relaxed in B3LYP-D4 by PySCF, in C-PCM water with SMD's radii, with def2-SVP on H to F, def2-TZVP on heavier atoms (less the main groups' f functions), and diffuse functions on N, chalcogens and halogens. They were ranked by their free energy in ωB97M-V, the main method, less 8 kJ/mol for each bound water, which is our estimate of its gain from outer waters. The lowest was given outer waters, as were any close second and any likely form with one or two more bound waters, which may last only among outer ones. The lowest of those was then taken, by that method and the potential's vibrations, or by DFT's own where those were in doubt. It's used in every method. The model with no outer waters uses the form from which that cluster was begun, which needn't be its own lowest. Except under its clusters, a species is described below as it is with no outer waters.", "outer_waters": "The learned potential searched about 250 arrangements of the outer waters on that form, and B3LYP-D4 relaxed the whole of the likeliest cluster in which the solute keeps its protons and ligands. Its vibrations are from one-sided differences of DFT's forces, less the potential's estimate of their anharmonic error. A solute X has the chemical potential of X(H₂O)₁₂, less that of (H₂O)₁₂ at a twelfth of the liquid's concentration. One minimum so stands for the liquid's many arrangements. Bound waters may come off as it relaxes, which leaves more than 12 outer ones, and those further ones are subtracted at water's own chemical potential. The solute's conformation isn't searched again among the waters, so it may keep an inner hydrogen bond that they would really open. A free ligand, or an ion with only water's ligands, usually has the mean of two or three independent searches. Any CCSD(T) value with outer waters is ωB97M-V's, plus what CCSD(T) changes in the reaction without them, in which each proton is for this counted as H₃O⁺ less H₂O. There is none if a species has another form among the waters.", "free_energies": "All methods share the terms for nuclear motion: a rigid rotor with B3LYP-D4's unscaled harmonic vibrations, from differences of its forces, with Grimme's free-rotor entropy for modes under about 100 cm⁻¹. Small imaginary wavenumbers, which waters' nearly free turns often give, count as real. The terms include the spin's multiplicity and the symmetry number, which for a complex and its clusters is that of its donors on the nearest ideal polyhedron, halved if it's chiral and its ligand isn't. A linear complex has the whole molecule's, if that is larger. Other forms, conformers and orbital degeneracy aren't counted. Solutes are at 1 mol/L, and water is the pure liquid.", "energies": "Final energies are single points by PySCF, in the def2-TZVPD basis with density fitting, in SMD's continuum of water at 25 °C, with SMD18's radii for Br and I and at least 2 Å for each metal. Elements past Kr have def2's scalar-relativistic core potentials, and there is no other relativity, no spin–orbit coupling and no counterpoise correction. The second continuum is C-PCM, with 1.2 times the van der Waals radii (1.32 Å for H, and at least 2.4 Å for metals) and no surface tensions. The values in a vacuum are on the same structures. There most ions with two or more negative charges don't bind their last electrons, which only the basis holds in. CCSD(T) is a composite estimate of its basis limit in a vacuum, with ωB97M-V's solvation energy added: Hartree–Fock in quadruple zeta, MP2's correlation extrapolated from triple and quadruple zeta (both by PySCF), and Psi4's DLPNO-CCSD(T) less its local MP2 in triple zeta, with its normal cut-offs, but for a tight one on pairs and looser ones on triples. The bases are jun-cc-pV(n+d)Z for H, B to F and Al to Cl, cc-pwCVnZ for the d block, and aug-cc-pwCVnZ less its highest diffuse shell for the heavier p block, with core potentials from Cu on. The d block's outer cores and the heavier p block's d shells are correlated, and other cores are frozen. On 14 small reactions of ours, the local approximation was 0.014 eV (0.6% of their mean size) from canonical CCSD(T) on average, and at most 0.04 eV (3%), and bound every complex a little too weakly.", "water": "With outer waters, a water molecule's chemical potential is the step from (H₂O)₁₂ to (H₂O)₁₃, by the means of about 16 searches of each. Without them, it's that of one molecule in the continuum, at 55.34 mol/L.", "properties": "Charges, spins and Wiberg's bond orders are of ωB97M-V's orbitals in SMD, in intrinsic atomic orbitals that are built on the free atoms' Hartree–Fock orbitals. The frontier levels are that calculation's too, where the lowest empty one is often a diffuse state, and the dipole is about the centre of mass.", "tests": "Of 464 species that were searched again with twice the starts, 13 came out over 14 kJ/mol lower with outer waters, which is 2.5 powers of ten in a constant, and 13 as much higher. The largest fall was 25 kJ/mol. Of 925 searches of outer waters on ions that had several, 1 ended over 25 kJ/mol above their middle one, or the lower of two. Such a stray is left out, but wouldn't be noticed in a complex with a ligand, which nearly always has only one. In 189 reactions with no outer waters, ωB97M-V/def2-QZVPPD was 2.9 kJ/mol from the main method on average (4.2% of their free energies' mean size). In 189 reactions with no outer waters, ωB97M-V by Psi4 was 0.9 kJ/mol from the main method on average (1.3% of their free energies' mean size).", "runs": "The runs below include those on rival forms, whose warnings needn't apply to the forms that are used."}, "results": [{"model": "with 12 outer waters", "equation": "[SiO(OH)₃]⁻ + C₆H₆O₃ ⇌ [Si(C₆H₅O₃)(OH)₄]⁻", "known_error": "We found too few measured constants of this sort to check it. As a rough guide, this is the check of our binding constants. Against 553 binding constants that were measured, or follow from measured constants, ωB97M-V's values with 12 outer waters were 2.5 powers of ten off on average (50% of their mean size), with a mean error of +1.8.", "scatter": "Independent searches of one solute's outer waters scatter by about 6 kJ/mol, which here is a standard deviation of about 1.4 in the value.", "log₁₀ K of exchange": {"ωB97M-V": -2.6, "PBE0-D3(BJ)": -5.0, "r²SCAN-D4": -4.8, "CCSD(T)": -2.7}, "agreement": "The 4 methods agree in sign, and span 2.4, or 92% of ωB97M-V's value. They share the structures and the model of the water, whose errors aren't in that spread."}, {"model": "with no outer waters", "equation": "[SiO(OH)₃]⁻ + C₆H₆O₃ ⇌ [Si(C₆H₅O₃)(OH)₄]⁻", "known_error": "We found too few measured constants of this sort to check it. As a rough guide, this is the check of our binding constants. Against 553 binding constants that were measured, or follow from measured constants, ωB97M-V's values with no outer waters were 9.3 powers of ten off on average (185% of their mean size), with a mean error of +9.3.", "log₁₀ K of exchange": {"ωB97M-V": -1.9, "PBE0-D3(BJ)": -2.4, "r²SCAN-D4": -1.4, "LC-ωPBE-D3(BJ)": -2.4, "CCSD(T)": -2.0}, "agreement": "The 5 methods agree in sign, and span 1.0, or 53% of ωB97M-V's value. They share the structures and the model of the water, whose errors aren't in that spread.", "in_another_continuum": {"ωB97M-V in C-PCM": -0.2}}], "free_energy's_parts_kJ_per_mol": {"ωB97M-V energy in a vacuum": -124.1, "ωB97M-V SMD solvation": 72.1, "B3LYP-D4 nuclear motion, with spin and symmetry": 62.8, "total with no outer waters": 10.8, "ωB97M-V change to the model with outer waters": 3.7, "total with 12 outer waters": 14.6}, "species": [{"species": "[SiO(OH)₃]⁻", "spin": "singlet", "coordination_number": 4, "shape": "tetrahedral", "bonds_to_the_centre": [{"donor": "O", "B3LYP-D4_lengths_Å": [1.571], "ωB97M-V_bond_orders": [1.11]}, {"donor": "OH", "B3LYP-D4_lengths_Å": [1.67, 1.67, 1.68], "ωB97M-V_bond_orders": [0.67, 0.67, 0.66]}], "ωB97M-V_charges_e": {"Si": 1.86, "OH, on average": -0.54, "O": -1.24}, "most_positive_proton": {"on": "O", "ωB97M-V_charge_e": 0.41, "B3LYP-D4_bond_length_Å": 0.968}, "ωB97M-V_levels_eV": {"highest filled": -9.656, "lowest empty": 0.748}, "ωB97M-V_dipole_D": 3.57, "ωB97M-V_SMD_solvation_energy_kJ_per_mol": -329.1, "CCSD_T1_diagnostic": 0.0133, "B3LYP-D4_zero_point_energy_kJ_per_mol": 117.5, "symmetry_number": 3, "searched": {"relaxations by the learned potential": 264, "constitutions ranked by DFT": 7, "forms that DFT began to relax": 6}, "other_forms": [{"form": "[Si(OH)₅]⁻", "spin": "singlet", "shape": "trigonal bipyramidal", "donors": {"OH": 5}, "free_energy_above_it_with_no_outer_waters_kJ_per_mol": {"ωB97M-V": 16.2, "PBE0-D3(BJ)": 18.6, "r²SCAN-D4": 14.7, "LC-ωPBE-D3(BJ)": 17.8}}], "forms_compared_with_outer_waters": {"about": "Each is from its own search, and as DFT left it. Their free energies are by ωB97M-V and the learned potential's vibrations, and are unsure by about 10 kJ/mol. ", "forms": [{"form": "[SiO(OH)₃]⁻", "spin": "singlet", "shape": "tetrahedral", "donors": {"OH": 3, "O": 1}, "free_energy_kJ_per_mol": 0}, {"form": "[Si(OH)₅]⁻", "spin": "singlet", "shape": "trigonal bipyramidal", "donors": {"OH": 5}, "free_energy_kJ_per_mol": 39}]}, "its_clusters_with_outer_waters": [{"hydrogen_bonds_given_to_the_outer_waters": 3, "hydrogen_bonds_taken_from_them": 6, "ωB97M-V_charge_on_them_e": -0.25, "B3LYP-D4_bonds_to_the_centre_Å": {"O": [1.594], "OH": [1.651, 1.658, 1.659]}, "ωB97M-V_chemical_potential_less_that_with_no_outer_waters_kJ_per_mol": -25.1}, {"hydrogen_bonds_given_to_the_outer_waters": 3, "hydrogen_bonds_taken_from_them": 6, "ωB97M-V_charge_on_them_e": -0.25, "B3LYP-D4_bonds_to_the_centre_Å": {"O": [1.597], "OH": [1.651, 1.655, 1.659]}, "ωB97M-V_chemical_potential_less_that_with_no_outer_waters_kJ_per_mol": -25.3}]}, {"species": "C₆H₆O₃", "spin": "singlet", "the_ligands'_movable_protons_are_on": {"phenolic O": 1}, "most_positive_proton": {"on": "O", "ωB97M-V_charge_e": 0.414, "B3LYP-D4_bond_length_Å": 0.978}, "ωB97M-V_most_negative_donor's_charge_e": -0.65, "ωB97M-V_levels_eV": {"highest filled": -8.84, "lowest empty": 0.68}, "ωB97M-V_dipole_D": 6.13, "ωB97M-V_SMD_solvation_energy_kJ_per_mol": -30.5, "CCSD_T1_diagnostic": 0.0155, "B3LYP-D4_zero_point_energy_kJ_per_mol": 293.5, "symmetry_number": 1, "searched": {"relaxations by the learned potential": 132, "constitutions ranked by DFT": 2, "forms that DFT began to relax": 2}, "its_clusters_with_outer_waters": [{"hydrogen_bonds_given_to_the_outer_waters": 1, "hydrogen_bonds_taken_from_them": 3, "ωB97M-V_charge_on_them_e": -0.08, "ωB97M-V_chemical_potential_less_that_with_no_outer_waters_kJ_per_mol": 12.6}, {"hydrogen_bonds_given_to_the_outer_waters": 1, "hydrogen_bonds_taken_from_them": 4, "ωB97M-V_charge_on_them_e": -0.12, "ωB97M-V_chemical_potential_less_that_with_no_outer_waters_kJ_per_mol": 14.4}, {"hydrogen_bonds_given_to_the_outer_waters": 1, "hydrogen_bonds_taken_from_them": 3, "ωB97M-V_charge_on_them_e": -0.07, "ωB97M-V_chemical_potential_less_that_with_no_outer_waters_kJ_per_mol": 21.1}]}, {"species": "[Si(C₆H₅O₃)(OH)₄]⁻", "spin": "singlet", "coordination_number": 5, "shape": "trigonal bipyramidal", "opposite_each_other": ["OH and phenolic O of C₆H₅O₃"], "bonds_to_the_centre": [{"donor": "phenolic O of C₆H₅O₃", "B3LYP-D4_lengths_Å": [1.832], "ωB97M-V_bond_orders": [0.47]}, {"donor": "OH", "B3LYP-D4_lengths_Å": [1.68, 1.69, 1.693, 1.768], "ωB97M-V_bond_orders": [0.7, 0.67, 0.67, 0.57]}], "ωB97M-V_charges_e": {"Si": 1.85, "C₆H₅O₃": -0.59, "OH, on average": -0.57}, "most_positive_proton": {"on": "O", "ωB97M-V_charge_e": 0.398, "B3LYP-D4_bond_length_Å": 0.967}, "ωB97M-V_levels_eV": {"highest filled": -8.443, "lowest empty": 0.806}, "ωB97M-V_dipole_D": 12.58, "ωB97M-V_SMD_solvation_energy_kJ_per_mol": -287.5, "CCSD_T1_diagnostic": 0.0147, "B3LYP-D4_zero_point_energy_kJ_per_mol": 421.3, "symmetry_number": 3, "searched": {"relaxations by the learned potential": 176, "constitutions ranked by DFT": 15, "forms that DFT began to relax": 9}, "other_forms": [{"form": "[SiO(C₆H₅O₃)(OH)₂]⁻", "spin": "singlet", "shape": "tetrahedral", "donors": {"phenolic O of C₆H₅O₃": 1, "OH": 2, "O": 1}, "free_energy_above_it_with_no_outer_waters_kJ_per_mol": {"ωB97M-V": 3.6, "PBE0-D3(BJ)": 1.9, "r²SCAN-D4": 7.6, "LC-ωPBE-D3(BJ)": 1.0}}], "B3LYP-D4_harmonic_wavenumbers_cm⁻¹": "47 68 91 102 139 149 188 199 242 253 296 319 351 386 399 406 425 444 454 462 516 530 552 567 577 605 678 736 760 774 803 819 847 868 890 931 938 966 967 1036 1058 1097 1160 1218 1253 1301 1366 1407 1411 1425 1482 1554 1619 1652 3032 3101 3176 3217 3244 3410 3820 3822 3829", "B3LYP-D4_atoms_Å": "Si 0.000 0.000 0.000; C 2.611 2.141 2.316; C 3.133 1.900 0.945; O 4.484 2.040 0.862; C 5.130 1.871 -0.296; C 4.482 1.553 -1.444; C 3.053 1.375 -1.447; O 2.405 1.070 -2.485; C 2.382 1.575 -0.163; O 1.054 1.495 -0.097; H 2.987 3.101 2.704; H 2.951 1.347 3.002; H 1.515 2.153 2.310; H 6.206 2.019 -0.198; H 5.047 1.426 -2.369; O 1.117 -0.660 1.088; O -1.193 1.068 0.541; O -1.134 -1.346 0.170; O 0.222 -0.329 -1.632; H 0.825 -1.525 1.405; H 0.926 0.228 -2.039; H -0.903 -2.105 -0.383; H -2.036 0.607 0.657", "its_clusters_with_outer_waters": [{"hydrogen_bonds_given_to_the_outer_waters": 2, "hydrogen_bonds_taken_from_them": 7, "ωB97M-V_charge_on_them_e": -0.4, "B3LYP-D4_bonds_to_the_centre_Å": {"phenolic O of C₆H₅O₃": [1.845], "OH": [1.67, 1.676, 1.682, 1.782]}, "ωB97M-V_chemical_potential_less_that_with_no_outer_waters_kJ_per_mol": -5.4}], "the_first_cluster's_B3LYP-D4_atoms_Å": "Si 0.000 0.000 0.000; C 2.098 2.332 2.554; C 2.863 2.042 1.314; O 4.202 2.194 1.462; C 5.045 1.982 0.446; C 4.616 1.606 -0.784; C 3.213 1.404 -1.022; O 2.748 1.030 -2.138; C 2.329 1.653 0.107; O 1.006 1.545 -0.063; H 2.427 3.289 2.988; H 2.274 1.543 3.304; H 1.026 2.376 2.337; H 6.086 2.149 0.727; H 5.336 1.444 -1.586; O 0.916 -0.533 1.298; O -1.299 1.017 0.259; O -1.090 -1.410 -0.010; O 0.545 -0.413 -1.537; H 0.482 -1.160 1.922; H 1.281 0.156 -1.869; H -0.633 -2.242 -0.198; H -2.187 0.636 0.446; O -2.753 -1.825 2.061; H -3.262 -0.990 2.019; H -2.170 -1.742 1.261; O 0.214 3.961 -1.056; H -0.284 3.844 -1.879; H 0.456 3.045 -0.773; O -1.825 -3.234 -3.738; H -1.765 -2.960 -4.665; H -0.905 -3.133 -3.380; O -4.196 3.285 1.183; H -3.225 3.488 1.198; H -4.541 3.634 2.019; O -1.478 3.530 1.207; H -1.012 4.000 0.487; H -1.350 2.583 0.940; O -5.274 -0.674 -1.042; H -5.712 -1.486 -0.748; H -4.434 -0.974 -1.481; O -3.908 0.522 1.047; H -4.477 0.157 0.329; H -4.117 1.482 1.116; O 4.402 0.435 -4.226; H 3.805 0.659 -3.469; H 3.805 0.289 -4.975; O 0.605 -2.903 -2.543; H 1.394 -2.970 -3.100; H 0.614 -1.975 -2.183; O -2.867 -1.230 -2.093; H -2.593 -1.940 -2.716; H -2.226 -1.295 -1.342; O -0.300 -2.059 3.265; H -1.246 -1.932 3.009; H -0.189 -1.558 4.087; O 3.528 -1.352 1.125; H 3.485 -2.296 1.330; H 2.591 -1.045 1.173"}], "run_times": ["a search by a learned potential (OrbMol-v2, with a cheap continuum), with single points by B3LYP-D4 in C-PCM water in PySCF, 3 runs (3 to 15 atoms): 18 to 154 s each on 8 vCPUs (AMD EPYC).", "relaxation of the likeliest forms by B3LYP-D4 in C-PCM water, in PySCF, 3 runs (3 to 15 atoms): 17 to 200 s each on 4 vCPUs (AMD EPYC, Intel Xeon).", "a search by a learned potential (OrbMol-v2, with a cheap continuum), with single points and forces by B3LYP-D4 in C-PCM water in PySCF, 2 runs (14 to 26 atoms): 115 to 480 s each on 8 vCPUs (AMD EPYC, Intel Xeon).", "vibrations by B3LYP-D4 in C-PCM water, in PySCF, 3 runs (3 to 11 atoms): 5 to 208 s each on 4 vCPUs (AMD EPYC).", "def2-TZVPD single points in PySCF, in four functionals in SMD water, and in ωB97M-V also in C-PCM and a vacuum, 9 runs (3 to 23 atoms): 11 to 1,215 s each on 4 vCPUs (AMD EPYC, Intel Xeon).", "a search for forms with more bound waters by a learned potential (OrbMol-v2, with a cheap continuum), with single points by B3LYP-D4 in C-PCM water in PySCF, 2 runs (14 to 26 atoms): 29 to 91 s each on 8 vCPUs (AMD EPYC).", "a search of outer waters by a learned potential (OrbMol-v2, with a cheap continuum), 8 runs (44 to 59 atoms): 520 to 1,145 s each on 32 vCPUs (AMD EPYC, Intel Xeon).", "relaxation with outer waters by B3LYP-D4 in C-PCM water, in PySCF, 8 runs (44 to 59 atoms): 468 to 1,252 s each on 16 vCPUs (AMD EPYC, Intel Xeon).", "def2-TZVPD single points in PySCF, in three functionals in SMD water, 7 runs (44 to 51 atoms): 587 to 1,669 s each on 16 vCPUs (AMD EPYC, Intel Xeon).", "vibrations with outer waters by B3LYP-D4 in C-PCM water, in PySCF, 11 runs (44 to 59 atoms): 1,224 to 2,784 s each on 32 vCPUs (AMD EPYC, Intel Xeon).", "vibrations by B3LYP-D4 in C-PCM water, in PySCF, 3 runs (15 to 23 atoms): 159 to 634 s each on 16 vCPUs (AMD EPYC, Intel Xeon).", "relaxation of the likeliest forms by B3LYP-D4 in C-PCM water, in PySCF (23 atoms): 674 s on 8 vCPUs (Intel Xeon).", "def2-TZVPD single points in PySCF, in three functionals in SMD water (59 atoms): 2,377 s on 32 vCPUs (Intel Xeon)."]}